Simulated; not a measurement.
{"formula": "Cu6Au2Ge", "space_group": "P2/m", "property": "plasma frequency and Fermi velocity", "method": {"name": "r²SCAN", "program": "The DFT code and BoltzTraP2 26.3.1", "known_error": "In our tests on 28 metals, its plasma frequencies missed the measured ones by 13% in the median and were mostly too high, most of all in the magnets Fe and FeSn, at 1.7 and 2.6 times the measured."}, "notes": ["BoltzTraP2 interpolated the bands from 3200 irreducible k-points. The sums over the Fermi surface are at 300 K, without spin–orbit coupling. The plasma frequency is Drude's, unscreened. All electrons are taken to have one mean free path λ, which isn't calculated. Correlations that make electrons heavier are left out."], "structure": {"cell": {"a": 6.279, "b": 2.714, "c": 7.386, "beta": 102.36}, "sites": [["Cu", "2m", 0.0062, 0, 0.6806], ["Cu", "2m", 0.382, 0, 0.2155], ["Cu", "2n", 0.3112, 0.5, 0.9086], ["Au", "2n", 0.2998, 0.5, 0.5439], ["Ge", "1a", 0, 0, 0]], "relaxed_in": "r²SCAN", "starting_structure": "a calculated one from the Alexandria database"}, "values": {"plasma_frequency_eV": 6.08, "rms_fermi_velocity_1e5_m_per_s": 8.15, "resistivity_times_mean_free_path_1e-16_ohm_m2": 11.5, "lowest_plasma_frequency_eV": 5.23, "highest_plasma_frequency_eV": 6.68, "resistivity_times_mean_free_path_along_best_axis_1e-16_ohm_m2": 8.95, "resistivity_times_mean_free_path_along_worst_axis_1e-16_ohm_m2": 15.3}, "ground_state": {"method": "r²SCAN", "program": "dft", "energy_above_hull_meV_per_atom": 92, "magnetic_order": "none"}, "notes_on_the_results": {"notes": ["The plasma frequency is 6.68 eV along b, 6.25 at 7° from the normal to the bc plane and 5.23 at 7° from c, with a root mean square of 6.08. On their own k-mesh, these sums have 0.29 states per eV and atom at the Fermi level.", "The resistivity times λ is 8.95 × 10⁻¹⁶ Ω m² along b, 12.0 at 13° from the normal to the bc plane and 15.3 at 13° from c, with a harmonic mean of 11.5."]}, "run_times": {"this_property": ["r²SCAN single point with band energies, 11 runs (9 atoms, 360 k-points): from 9 s (bands at 171 k-points) to 46 s (bands at 320 k-points) on 16 vCPUs, summing to 3.1 min.", "BoltzTraP2, band interpolation and Boltzmann transport, 3 runs (9 atoms, 6 bands): from 13 s (456 irreducible k-points) to 25 s (1,200 irreducible k-points) on 4 vCPUs, summing to 52 s.", "BoltzTraP2, band interpolation and Boltzmann transport (9 atoms, 6 bands, 3,200 irreducible k-points): 43 s on 32 vCPUs (Intel Xeon).", "Together these used 77 vCPU-minutes."]}}